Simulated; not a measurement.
{"formula": "Mg2AgN", "space_group": "Cmcm", "property": "optical response and colour of a metal", "method": {"name": "r²SCAN", "program": "dft", "known_error": "In our tests on 21 metals, its reflectance near 633 nm missed the measured one by 4 percentage points in the median, but by 19 to 28 in copper, TiN and AuAl₂, and in an earlier test by 38 in VN."}, "notes": ["The spectrum is that of independent particles, without local fields or spin–orbit coupling. The free electrons' damping isn't calculated, but taken as 0.1 eV. The transitions between bands are smeared by 0.1 eV, and their lifetimes, which would smooth peaks and dips, are left out.", "r²SCAN puts the filled d bands of Ag too high, so any transitions from them begin too low, in a true metal by some tenths of an eV.", "The lowest plasmon is taken as the first energy at which ε₁ rises through zero with an ε₂ under 2, or under 5 if that zero is sharp. The strongest peak of energy loss can lie far higher. Over 8 eV ε₁ often grazes zero, so the plasmon can be many eV wide, and another zero could have counted. Its energy hasn't been tested against measurement."], "values": {"unscreened_plasma_energy_of_free_electrons_eV": 4.35, "least_unscreened_plasma_energy_over_polarisations_eV": 1.32, "polarisation_of_plasmon_and_onset": "along a", "lowest_plasmon_eV": 11.62, "interband_onset_eV": null, "reflectance_percent": {"450 nm": 46, "550 nm": 54, "633 nm": 61, "650 nm": 62}, "permittivity_at_633_nm": {"ε1": 1.5, "ε2": 13}, "interband_ε2": {"0.5 eV": 3.8, "0.75 eV": 6.9, "1 eV": 15, "1.25 eV": 18, "1.5 eV": 13, "2 eV": 13, "3 eV": 5.1, "5 eV": 3.8}, "colour_CIELAB": {"L*": 79, "a*": 2, "b*": 9, "C*": 9}, "sunlight_absorbed_by_an_opaque_piece_percent": 40, "daylight_through_a_10_nm_film_percent": 45, "width_of_hyperbolic_range_eV": 1.24, "absorption_of_a_small_sphere_in_water_um2_per_um3": {"400 to 700 nm": 36, "700 to 1350 nm": 4.7}, "mean_interband_ε2_from_800_to_2500_nm": 12}, "structure": {"cell": {"a": 3.141, "b": 17.721, "c": 4.273}, "sites": [["Mg", "4c", 0, 0.1201, 0.25], ["Mg", "4c", 0, 0.2784, 0.25], ["Ag", "4c", 0, 0.4536, 0.25], ["N", "4c", 0, 0.6979, 0.25]], "relaxed_in": "r²SCAN", "starting_structure": "a guess, made by putting other elements into a known structure and scaling its cell"}, "ground_state": {"method": "r²SCAN", "program": "dft", "energy_above_hull_meV_per_atom": 152, "magnetic_order": "none"}, "notes_on_the_results": {"notes": ["A reflectance is a flat surface's at normal incidence, and the colour is that of its mirror reflection in daylight. They and ε are means over polarisations. The film is free-standing, and the sunlight is AM1.5G. The sphere is far smaller than the wavelength, and a value for a range is a mean over photon energy.", "The crystal is so anisotropic that the film is calculated from the whole tensor of ε, and not from its mean. The film's value is the daylight that passes through flat grains which are much wider than the wavelength, averaged over all their orientations, for unpolarised light that falls face on. A single crystal 10 nm thick would pass 32 to 59%, depending on its orientation. A film whose grains are far smaller than its thickness would pass 38%, by Bruggeman's effective medium. We haven't tested either model of the grains against a measured film, and grains of a size between them can give a value outside both.", "The free electrons' plasma energy is 4.35 eV (6.1 along a, 1.3 along b and 4.3 along c). The plasmon is given for light polarised along a, where the crystal conducts best. That polarisation's ε₁ first rises through zero at 3.05 eV, but with an ε₂ of 3.4 that is too damped to count as a plasmon. With such a loss a zero counts only if its width is under a fifth of its energy, and this one's width is 1.69 eV. The lowest zero that is sharp, or has little loss, is the plasmon at 11.62 eV.", "Up to 8 eV, the mean ε₂ of the transitions between bands has local peaks of 19 at 1.2 eV and 14 at 2.2 eV. For light polarised along a, the ε₂ of the transitions between bands is already over 1 at 0.3 eV, the lowest energy that is looked at, so no onset is given. A clear window, in which it stays under 1 just above the plasmon, is looked for only where the plasmon lies under 5 eV.", "At 633 nm, by axis, ε is −4.8 + 3.4i along a, 16 + 27i along b and −7.2 + 8.0i along c. Depending on the polarisation, it reflects 65% along a, 54% along b and 63% along c, a contrast of 11 points.", "Between 0.5 and 5 eV, a small sphere of it in water absorbs with its most prominent peak at 3.43 eV, where its cross-section for each volume is 69 μm² per μm³ and ε is −2.3 + 3.4i for the polarisation that absorbs most. The sphere's plasmon needs ε₁ near −3.5 and a small ε₂.", "From 0.40 eV to 1.64 eV the crystal is hyperbolic: ε₁ is negative for one polarisation and positive for another, and in both larger in size than ε₂. The loss matters least at 0.72 eV, where ε is −67 + 13i along a, 19 + 4.3i along b and 0.46 + 16i along c. Its lower end is set by the positive ε₁, and just beyond it ε is 8.2 + 8.3i along b. Its upper end is set by the positive ε₁, and just beyond it ε is 19 + 19i along b."]}, "run_times": {"this_property": ["r²SCAN single point with independent-particle optics (8 atoms, 560 k-points, 280-point k-mesh for the optics, 83 bands, k·p interpolation between the k-points): 59 s on 4 vCPUs (AMD EPYC)."]}}